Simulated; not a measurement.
{"title": "HF replacing H on (*Si)₃CH, on 4H-SiC(000-1), with one H on each top C atom", "sort": "exchange of an end group", "process": "chemical etching, by neutral molecules or atoms in a vacuum, with no ions, light or solvent", "equation": "(*Si)₃CH + HF(g) → (*Si)₃CF + H₂(g)", "notation": "A star marks an atom that is bound to the rest of the solid, a dot a dangling bond, and (g) one molecule or atom in the gas.", "surface": "4H-SiC(000-1), with one H on each top C atom.", "molecules": ["HF, hydrogen fluoride"], "series": [{"series": "A molecule breaks one of a surface atom's bonds (the proton's relay: none; the surface: 4H-SiC(000-1), with one H on each top C atom; the site: 1; the bond: to H; the atom's end groups: H; the atom's bonds to the solid: 3)", "what_changes": "the etchant", "here": "HF"}, {"series": "A molecule breaks one of a surface atom's bonds (the etchant: HF; the surface: 4H-SiC(000-1), with one H on each top C atom; the site: 1; the bond: to H; the atom's end groups: H; the atom's bonds to the solid: 3)", "what_changes": "the proton's relay", "here": "none"}, {"series": "A molecule breaks one of a surface atom's bonds (the etchant: HF; the proton's relay: none; the atom's end groups: H; the atom's bonds to the solid: 3; the kind of bond: an end group's)", "what_changes": "the surface and its site", "here": "4H-SiC(000-1), with one H on each top C atom; site 1; (*Si)₃CH; bond to H"}], "method": {"slab": "The slab was cut from the bulk crystal, with 4 bilayers and an H-capped back. The lowest bilayer and its H are held. For this record DFT relaxed all but the 36 held atoms of the slab's 120 (Si₄₈C₄₈H₂₄), in a periodic cell of 10.65 by 10.65 Å at 120° (0.98 nm²) that is 25 Å high. The cell's sides and the held atoms' places were set beforehand, with our DFT code, another plane-wave PAW code.", "dft": "Plane-wave PAW DFT in VASP 6.6.1, with a cutoff of 500 eV, the Γ point alone, Gaussian smearing of 0.01 eV and a dipole correction. Each gas is one molecule in a box, at the same cutoff. The PAW datasets are VASP's C_GW_new, F_GW_new, H_GW and Si, whose projectors are applied in real space on slabs. Structures were converged on r²SCAN+rVV10's own forces, to 0.03 eV/Å unless a doubt says otherwise, by our optimiser, in which a learned potential only chooses the next point. Each energy is then a single point from a fresh start, with its total moment held at a whole number. Where a closed shell on a slab had orbitals that polarise easily, or a narrow gap, a start with opposed moments was tried too, and a triplet if that won, if the gap was narrow or, in r²SCAN+rVV10, if one atom had filled and empty levels close together. A molecule with a small gap was tried at other total moments. Other methods began from r²SCAN+rVV10's moments, and on a slab kept an open shell's total. The lowest state is given, and that search can miss a lower one. The values in HSE06-D3(BJ), rev-vdW-DF2 and RPBE are such single points on r²SCAN+rVV10's structures, and not those methods' own minima or saddles. RPBE has no dispersion term, so can put a state that dispersion binds, as it does a large adsorbed molecule, far too high. Short launches in RPBE start each run, seed its spins, and print the charges of r²SCAN+rVV10's orbitals, which they then hold still. Their energies and forces, of which VASP can warn, aren't used. HSE06's exact exchange is on VASP's coarser grid (PRECFOCK = Fast), which by an estimate puts about 1% of such cases off by 0.02 to 0.05 eV, or over 10% of a small value.", "search": "Paths were searched with the potential PET-MAD (PET-MAD-S 1.6, learned from r²SCAN without spin), with D3(BJ) added. From 1 choice of reacting atoms it relaxed 291 poses with the bonds half made, tried to climb from 12 of them to saddles, and drove the bonds from 30 other starts, and found 8 paths, repeats included. One of the lowest paths was then tried in DFT. Each saddle has a negative curvature in DFT, and was followed down on both sides. A lower path, or another reaction altogether, may exist. Any barrier between the gas and the path's start wasn't searched for in DFT. Beside those counts, a second search from 27 new starts, with another learned potential, offered DFT no further path. The lowest product was also sought by a second search, from new starts.", "clusters": "A value “on a cluster” is the slab's in HSE06-D3(BJ), plus the named method's less HSE06-D3(BJ)'s on CH11FSi3, which is cut from each structure around the reacting atoms, with H on its 9 cut bonds. A gas is its own cluster. Those runs are PySCF's, all-electron and scalar-relativistic (X2C), with density fitting and no counterpoise correction. The functionals are in x2c-TZVPPall with added diffuse functions, and the VV10 and rVV10 terms are evaluated on densities that were converged without them. CCSD(T) is on restricted Hartree–Fock orbitals in x2c-TZVPPall, with a frozen core, and without the empty natural orbitals that MP2 and HSE06 hardly fill. MP2 adds those orbitals and the step to x2c-QZVPPall with diffuse functions, without extrapolating. Whatever the cluster leaves out, such as most of a molecule's binding by dispersion, stays the hybrid's. As a test of the cut, the change from r²SCAN+rVV10 to HSE06-D3(BJ) in the barrier differs by 0.04 eV between cluster and slab, or 1% of that value. In six steps of deposition, ωB97M-V's values on a cluster lay a mean 0.07 eV (6%) from its values on the whole slab in our DFT code, mostly binding more, and 0.19 eV (25%) for one adsorption.", "zero_point_terms": "They are harmonic, from the vibrations of 7 atoms at and around the reacting bonds, with all the others held. DFT's are from central differences of 0.03 Å, which soften the turning of an X–H, so that a free H₂'s or HF's reads up to about 200i cm⁻¹. "}, "known_errors": ["Where 17 saddles from the same search were set against experiments, mostly for small molecules on silicon and metals, r²SCAN+rVV10's energy from the gas was off by 0.38 eV on average (70% of their mean size), and too low in 16. Against seven measured activation energies of eliminations from silanes, halodisilanes and germanes in the gas, r²SCAN+rVV10 with zero-point terms was off by 0.18 eV on average (8%), and missed our mark on the changes between like reactions (0.28 eV off, or about 100% of their mean size). On those molecules ωB97M-V (7%) and CCSD(T) (5%) met our marks. The highest step of one atom's removal didn't predict the measured activation energies of eight whole etches of Si and SiO₂, and missed our mark. Three of those, all by halogens or their atoms, had a stage for which no path to a stable product was found, and the other five were off by 0.8 eV on average (about 80%). These checks, and any counts of repeated searches, are from calculations in our DFT code, another code. The quickest 26 of 28 steps that were searched afresh in both codes had the same sort of outcome, though in one a search found only a part of the path. Their r²SCAN+rVV10 barriers and other energies differed by a mean 0.018 eV (under 2%), and by at most 0.05 eV but for two reaction energies (0.13 and 0.28 eV), whose searches probably found different products. The other 2 weren't compared.", "In a random 44 steps with a whole barrier, a harder search from another seed moved that by a mean 0.04 eV (3%), and lowered no highest saddle by over 0.05 eV, but in two it found only a barrier 0.3 or 0.5 eV (5 or 48%) higher. Of eight with a partial or stray path, it lowered one by 1.05 eV (75% of those barriers' mean). Of 11 with no barrier, it gave a saddle in one. ", "Energies are electronic ones, extrapolated to no smearing, with no zero-point, thermal or entropy terms and no spin–orbit coupling. They hold for this slab and coverage, and the slab's size wasn't varied for this case."], "reacting_bonds": {"mechanism_searched": "The reacting C atom gains F, and the H atom from which it parts gains H.", "site_and_mechanism": "directly", "bonds_to_form": ["C85–F121", "H109–H122"], "bonds_to_break": ["F121–H122", "C85–H109"]}, "outcome": "One saddle was found on the path.", "values": [{"quantity": "barrier", "definition": "The energy of the saddle less that of the path's start.", "eV": {"r²SCAN+rVV10": 3.98, "CCSD(T) on a cluster": null, "HSE06-D3(BJ)": 4.29, "rev-vdW-DF2": 3.68, "RPBE": 3.94, "ωB97M-V on a cluster": 4.34}, "agreement": "The slab's 3 methods with dispersion span 0.61 eV, or 15% of r²SCAN+rVV10's value.", "zero_point_term_to_add_eV": {"r²SCAN+rVV10": -0.23}}, {"quantity": "saddle's energy from the gas", "definition": "The energy of the saddle less that of the reactants apart. It's negative where the saddle lies below the gas's level.", "eV": {"r²SCAN+rVV10": 3.77, "CCSD(T) on a cluster": null, "HSE06-D3(BJ)": 4.1, "rev-vdW-DF2": 3.52, "RPBE": 3.97, "ωB97M-V on a cluster": 4.16}, "agreement": "The slab's 3 methods with dispersion agree on the sign, and span 0.58 eV, or 15% of r²SCAN+rVV10's value. RPBE, without dispersion, has the same sign as r²SCAN+rVV10.", "zero_point_term_to_add_eV": {"r²SCAN+rVV10": -0.19}}, {"quantity": "reverse barrier", "definition": "The energy of the saddle less that of the path's end.", "eV": {"r²SCAN+rVV10": 2.45, "CCSD(T) on a cluster": null, "HSE06-D3(BJ)": 2.62, "rev-vdW-DF2": 2.33, "RPBE": 2.52, "ωB97M-V on a cluster": 2.75}, "agreement": "The slab's 3 methods with dispersion span 0.29 eV, or 12% of r²SCAN+rVV10's value.", "zero_point_term_to_add_eV": {"r²SCAN+rVV10": -0.03}}, {"quantity": "adsorption energy", "definition": "The energy of the path's start less that of the reactants apart. It's negative where the gas binds, before it reacts. Only places near the reacting sites were searched.", "eV": {"r²SCAN+rVV10": -0.21, "CCSD(T) on a cluster": -0.17, "HSE06-D3(BJ)": -0.19, "rev-vdW-DF2": -0.16, "RPBE": 0.02, "ωB97M-V on a cluster": -0.18}, "agreement": "The slab's 3 methods with dispersion agree on the sign, and span 0.05 eV, or 24% of r²SCAN+rVV10's value.", "zero_point_term_to_add_eV": {"r²SCAN+rVV10": 0.04}}, {"quantity": "reaction energy", "definition": "The energy of the products apart less that of the reactants apart. It's negative where the step releases energy. The surface after was relaxed from this path's end, and may not be in its lowest form.", "eV": {"r²SCAN+rVV10": 1.38, "CCSD(T) on a cluster": 1.57, "HSE06-D3(BJ)": 1.56, "rev-vdW-DF2": 1.25, "RPBE": 1.43, "ωB97M-V on a cluster": 1.49}, "agreement": "The slab's 3 methods with dispersion agree on the sign, and span 0.31 eV, or 22% of r²SCAN+rVV10's value. RPBE, without dispersion, has the same sign as r²SCAN+rVV10.", "zero_point_term_to_add_eV": {"r²SCAN+rVV10": -0.2}}, {"quantity": "reaction energy before anything leaves", "definition": "The energy of the path's end less that of the reactants apart.", "eV": {"r²SCAN+rVV10": 1.33, "CCSD(T) on a cluster": 1.5, "HSE06-D3(BJ)": 1.48, "rev-vdW-DF2": 1.19, "RPBE": 1.44, "ωB97M-V on a cluster": 1.41}, "agreement": "The slab's 3 methods with dispersion agree on the sign, and span 0.29 eV, or 22% of r²SCAN+rVV10's value. RPBE, without dispersion, has the same sign as r²SCAN+rVV10.", "zero_point_term_to_add_eV": {"r²SCAN+rVV10": -0.16}}, {"quantity": "desorption energy of what leaves", "definition": "The energy of the products apart less that of the path's end. It includes the surface's relaxation afterwards, and no barrier to it was searched for.", "eV": {"r²SCAN+rVV10": 0.05, "CCSD(T) on a cluster": 0.07, "HSE06-D3(BJ)": 0.08, "rev-vdW-DF2": 0.06, "RPBE": -0.01, "ωB97M-V on a cluster": 0.07}, "agreement": "The slab's 3 methods with dispersion agree on the sign, and span 0.03 eV.", "zero_point_term_to_add_eV": {"r²SCAN+rVV10": -0.04}}], "rate_constants": {"about": "log₁₀ of rates in s⁻¹ over one saddle at one site, by harmonic transition-state theory. Each takes its method's energies, and r²SCAN+rVV10's quantum vibrations of the atoms that the zero-point terms cover, with those under 50 cm⁻¹ raised to that. The spread is that of the methods with dispersion. It isn't the whole error, since tunnelling, other paths, anharmonic motion and the other atoms' entropy are left out. None is given where a barrier is too low for the theory, or from a molecule that the method binds by under 3kT. They haven't been checked against measurements, and aren't rates of growth or etching.", "tables": [{"of": "From the gas over the saddle. It's for a free site and an ideal gas at 1 Torr, and holds while adsorbed molecules mostly desorb again. None is given where they would mostly fill the site.", "rates": [{"celsius": 25, "log10_per_second": {"r²SCAN+rVV10": -56.9, "HSE06-D3(BJ)": -62.4, "rev-vdW-DF2": -52.6, "RPBE": -60.1, "ωB97M-V on a cluster": -63.5}, "spread_in_decades": 10.9}, {"celsius": 250, "log10_per_second": {"r²SCAN+rVV10": -30.7, "HSE06-D3(BJ)": -33.9, "rev-vdW-DF2": -28.3, "RPBE": -32.6, "ωB97M-V on a cluster": -34.5}, "spread_in_decades": 6.2}, {"celsius": 600, "log10_per_second": {"r²SCAN+rVV10": -16.6, "HSE06-D3(BJ)": -18.5, "rev-vdW-DF2": -15.2, "RPBE": -17.7, "ωB97M-V on a cluster": -18.9}, "spread_in_decades": 3.7}]}, {"of": "From the path's start over the saddle. The molecule can desorb instead, so this doesn't rank gases by how readily they react.", "rates": [{"celsius": 25, "log10_per_second": {"r²SCAN+rVV10": -51.4, "HSE06-D3(BJ)": -56.6, "rev-vdW-DF2": -46.3, "RPBE": null, "ωB97M-V on a cluster": -57.5}, "spread_in_decades": 11.2}, {"celsius": 250, "log10_per_second": {"r²SCAN+rVV10": -24.0, "HSE06-D3(BJ)": -27.0, "rev-vdW-DF2": null, "RPBE": null, "ωB97M-V on a cluster": -27.5}}]}]}, "notes": ["A separate search over sites and conformers found no product of this equation alone that lies more than 0.05 eV below this path's.", "CCSD(T) on a cluster gave no energy for the saddle. Its T₁ diagnostic of 0.026 is too large for one reference to be trusted."], "states": {"about": "All of these are r²SCAN+rVV10's, unless a key names another method. An atom's number is its place in the cell, and a bonded neighbour is any atom within about 1.3 times the sum of the covalent radii, which at a saddle can be a mere contact. Energies count from the surface before the step, with any arriving gas far away. An imaginary wavenumber is from DFT's curvature along a direction that the optimiser's model gave, so its size is roughly a lower limit. Stiff vibrations are the harmonic ones above 1300 cm⁻¹, of the atoms around the reacting bonds alone. A slab's gap and edges are those of the whole thin slab at its k-points, surface states and underside included, so they aren't the material's own. Where a molecule has no bound empty level, its LUMO is a state of its box. The dipole is the whole cell's, and is positive where its positive end is on top. Bader's charges are from VASP's smooth valence density, in basins that critic2 found, and in tests lay up to 0.23 e from those of our DFT code (about 6% of Si's, and 10% of H's). ", "in_order": [{"state": "the surface before the step", "is": "a minimum", "lengths_Å": {"C85–H109": 1.1}, "stiff_vibrations_per_cm": [2986], "bonded_neighbours_Å": {"C85": "H109 1.10, Si82 1.87, Si73 1.87, Si83 1.87", "H109": "C85 1.10"}, "bader_charges_e": {"C85": -2.1, "H109": 0.0}, "gap_eV": {"r²SCAN+rVV10": 2.93, "HSE06-D3(BJ)": 3.52}, "band_edges_from_the_vacuum_eV": {"r²SCAN+rVV10": {"highest_filled": -4.08, "lowest_empty": -1.15}, "HSE06-D3(BJ)": {"highest_filled": -4.48, "lowest_empty": -0.96}}, "dipole_e_Å": 1.14}, {"state": "the arriving gas", "is": "a molecule of HF", "lengths_Å": {"F121–H122": 0.92}, "stiff_vibrations_per_cm": [4055], "bonded_neighbours_Å": {"F121": "H122 0.92", "H122": "F121 0.92"}, "bader_charges_e": {"F121": -0.77, "H122": 0.77}, "homo_lumo_gap_eV": {"r²SCAN+rVV10": 9.72, "HSE06-D3(BJ)": 10.73}}, {"state": "the path's start", "is": "a minimum", "energy_eV": -0.21, "lengths_Å": {"C85–F121": 3.36, "H109–H122": 1.92, "F121–H122": 0.93, "C85–H109": 1.1}, "stiff_vibrations_per_cm": [2982, 3899], "bonded_neighbours_Å": {"C85": "H109 1.10, Si73 1.88, Si82 1.88, Si83 1.88", "H109": "C85 1.10", "F121": "H122 0.93", "H122": "F121 0.93"}, "bader_charges_e": {"C85": -2.09, "H109": 0.0, "F121": -0.81, "H122": 0.78, "sum over the atoms from the gas": -0.03}, "gap_eV": {"r²SCAN+rVV10": 2.93, "HSE06-D3(BJ)": 3.52}, "dipole_e_Å": 0.79}, {"state": "the saddle", "is": "a saddle", "energy_eV": 3.77, "lengths_Å": {"C85–F121": 2.3, "H109–H122": 0.89, "F121–H122": 1.27, "C85–H109": 2.23}, "angles_deg": {"H122–F121–C85": 65, "H109–C85–F121": 57, "F121–H122–H109": 169, "C85–H109–H122": 70}, "imaginary_wavenumber_per_cm": 1168, "stiff_vibrations_per_cm": [2295], "bonded_neighbours_Å": {"C85": "Si83 1.86, Si82 1.86, Si73 1.86", "H109": "H122 0.89", "F121": "H122 1.27", "H122": "H109 0.89, F121 1.27"}, "bader_charges_e": {"C85": -1.83, "H109": -0.3, "F121": -0.69, "H122": 0.38}, "gap_eV": {"r²SCAN+rVV10": 0.93, "HSE06-D3(BJ)": 1.62}, "dipole_e_Å": 0.59}, {"state": "the path's end", "is": "a minimum", "energy_eV": 1.33, "lengths_Å": {"C85–F121": 1.47, "H109–H122": 0.75, "F121–H122": 2.48, "C85–H109": 4.32}, "stiff_vibrations_per_cm": [4332], "bonded_neighbours_Å": {"C85": "F121 1.47, Si73 1.89, Si82 1.89, Si83 1.89", "H109": "H122 0.75", "F121": "C85 1.47", "H122": "H109 0.75"}, "bader_charges_e": {"C85": -1.52, "H109": -0.05, "F121": -0.65, "H122": 0.05}, "gap_eV": {"r²SCAN+rVV10": 2.87, "HSE06-D3(BJ)": 3.46}, "dipole_e_Å": 0.89}, {"state": "the surface after the step", "is": "a minimum", "lengths_Å": {"C85–F121": 1.46}, "bonded_neighbours_Å": {"C85": "F121 1.46, Si82 1.89, Si73 1.89, Si83 1.89", "F121": "C85 1.46"}, "bader_charges_e": {"C85": -1.52, "F121": -0.64}, "gap_eV": {"r²SCAN+rVV10": 2.87, "HSE06-D3(BJ)": 3.46}, "band_edges_from_the_vacuum_eV": {"r²SCAN+rVV10": {"highest_filled": -4.5, "lowest_empty": -1.63}, "HSE06-D3(BJ)": {"highest_filled": -4.9, "lowest_empty": -1.44}}, "dipole_e_Å": 0.91}, {"state": "the leaving gas", "is": "a molecule of H₂", "lengths_Å": {"H109–H122": 0.74}, "stiff_vibrations_per_cm": [4380], "bonded_neighbours_Å": {"H109": "H122 0.74", "H122": "H109 0.74"}, "bader_charges_e": {"H109": -0.03, "H122": 0.03}, "homo_lumo_gap_eV": {"r²SCAN+rVV10": 10.86, "HSE06-D3(BJ)": 11.46}}]}, "structures": {"about": "Positions in Å of the reacting groups and the atoms that hold them, with the vacuum along +z. The minima and saddles are r²SCAN+rVV10's. The slab is periodic in its plane, so two bonded atoms may be printed a cell apart.", "the path's start": "Si73 -0.88 4.62 15.04; Si82 -3.56 3.07 15.04; Si83 -3.55 6.15 15.03; C85 -2.66 4.61 15.64; H109 -2.70 4.68 16.74; F121 -1.81 3.12 18.52; H122 -1.85 3.19 17.60", "the saddle": "Si73 -0.84 4.60 15.05; Si82 -3.56 3.03 15.05; Si83 -3.57 6.19 15.06; C85 -2.66 4.61 15.41; H109 -3.22 5.62 17.33; F121 -2.18 3.75 17.49; H122 -2.80 4.86 17.49", "the path's end": "Si73 -0.87 4.61 15.03; Si82 -3.56 3.06 15.03; Si83 -3.56 6.17 15.03; C85 -2.66 4.61 15.61; H109 -3.85 6.66 19.22; F121 -2.66 4.60 17.07; H122 -3.54 6.10 18.83"}, "notes_on_the_results": {"doubts": ["It ends on a hexagonally stacked bilayer, which is one of this polytype's two sorts of terrace."]}, "run_times": ["search for the step's paths with the learned potential PET-MAD and D3(BJ), 2 runs (122 atoms): 6,911 to 7,099 s each on 16 vCPUs (AMD EPYC).", "starts for a second search with the learned potential PET-MAD and D3(BJ), 2 runs (122 atoms): 322 to 550 s each on 8 vCPUs (AMD EPYC).", "searches for saddles and their ends with a learned potential, and not DFT, 2 runs (122 atoms): 50 to 105 s each on one shared H100.", "search for the lowest product with the learned potential PET-MAD and D3(BJ) (122 atoms): 163 s on 16 vCPUs (AMD EPYC).", "first guesses at the step's saddles with the learned potential PET-MAD and D3(BJ) (122 atoms): 303 s on 16 vCPUs (AMD EPYC).", "relaxations with a learned potential, and not DFT (120 atoms): 15 s on one shared H100.", "checks of the proposed structures with the learned potential PET-MAD and D3(BJ) (122 atoms): 24 s on 8 vCPUs (AMD EPYC).", "single points of a molecule or a capped cluster in HSE06-D3(BJ), ωB97M-V, r²SCAN+rVV10, in a triple-zeta basis, in PySCF, 7 runs (2 to 16 atoms): 4 to 88 s each on 8 vCPUs (AMD EPYC, Intel Xeon).", "CCSD(T) of a molecule or a capped cluster in a triple-zeta basis, with MP2 in a quadruple-zeta one, in PySCF, 7 runs (2 to 16 atoms): 4 to 134 s each on 8 vCPUs (AMD EPYC, Intel Xeon)."]}